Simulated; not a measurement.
{"material": "amorphous La₀.₉Zr₀.₁O₀.₉₄N₀.₄ on GaN", "family": "amorphous insulators on GaN and silicon carbide", "design": {"channel": "GaN", "host": "La", "guest": "Zr", "share": 0.1, "nitrogen": 0.3}, "what": "one cell of amorphous La₀.₉Zr₀.₁O₀.₉₄N₀.₄", "formula": "La36Zr4N16O38", "method": "Quenched from the melt with the learned potential PET-MAD, which also gave the vibrations, and relaxed with its cell in r²SCAN (our DFT code). The gap with vibrations is from one snapshot, so its difference from the gap at rest is noisy. A gap is at Γ. It passes over one filled level for every 20 anions, and up to as many empty ones that are spread over fewer than ten atoms. The optical permittivity is from r²SCAN in VASP.", "check_against_measurements": {"summary": "Barriers for holes were compared with 18 photoemission values from three groups, mostly of simple oxides on GaN. A change of insulator within one group's values was 0.63 eV off, against 1.03 eV for predicting no change, but among the metal oxides alone it was hardly better than predicting no change. Barriers for electrons failed the same check (1.6 eV off, no better than no change), and oxynitrides, the interface's own dipole and the other properties are unchecked.", "properties": {"barrier for holes": {"bar": "missed, with an error in a change of 0.63 eV, where 0.5 was allowed and predicting no change gives 1.03", "least_change_taken_as_resolved": "0.65 eV"}}, "failed": {"barrier for electrons": "an error in a change of 1.63 eV, against a bar of 0.50 and 1.60 for predicting no change"}}, "known_limit": "Against 12 measured cases on GaN and SiC, ten of this method's conduction edges were within about 0.8 eV, as often high as low. MgO's was about 3 eV too low, and that of an oxide of Al and Ti 1.5 eV too high. So a change in the barrier for electrons between insulators was no better than predicting none.", "caveats": ["By our own rule, a cell is partly crystallised if its cations' strongest Bragg peak is over half a perfect crystal's. Glassy ones have 0.15 to 0.4 of it, and some lie between.", "The hybrid's gaps of these glasses can miss those of real films by about 2 eV either way. Silica's is 9.9 eV against a measured 8.9 (Afanas'ev and Stesmans, 2000), and MgO's barriers on GaN are 2.3 eV for holes and 0.1 for electrons, against a measured 1.2 and 2.8 (Supardan and colleagues, 2019)."], "quench_ps": 14.4, "partly_crystallised": false, "density_g_cm3": 5.708, "optical_permittivity_zz": 4.825, "gap_ev": {"r2scan": 2.188, "hse06": 2.934, "dielectric_dependent_pbe0": 3.351, "dielectric_dependent_pbe0_with_vibrations": 3.172}, "cations": {"La": {"anions_around": 5.417, "median_bond_angstrom": 2.445}, "Zr": {"anions_around": 5.0, "median_bond_angstrom": 2.144}}, "largest_force_left_ev_angstrom": 0.239, "structure_from_learned_potential": {"lattice_angstrom": [[12.045, 0.0, 0.0], [0.0, 12.045, 0.0], [0.0, 0.0, 12.045]], "sites_fractional": [["O", 0.3866, 0.4196, 0.1374], ["La", 0.4424, 0.0736, 0.4974], ["La", 0.0513, 0.6525, 0.166], ["Zr", 0.554, 0.5262, 0.5033], ["La", 0.6944, 0.2063, 0.0926], ["Zr", 0.4534, 0.7854, 0.4871], ["N", 0.6022, 0.3995, 0.5997], ["O", 0.762, 0.6624, 0.6403], ["La", 0.0722, 0.4773, 0.4003], ["O", 0.122, 0.5123, 0.5791], ["La", 0.7965, 0.6886, 0.4622], ["La", 0.9227, 0.9721, 0.1008], ["La", 0.7198, 0.9654, 0.3825], ["N", 0.3974, 0.4825, 0.4474], ["N", 0.5865, 0.1162, 0.3812], ["La", 0.6107, 0.7462, 0.7464], ["O", 0.7276, 0.5931, 0.1116], ["La", 0.444, 0.9926, 0.7841], ["La", 0.712, 0.1265, 0.7938], ["O", 0.6536, 0.9424, 0.7569], ["O", 0.9322, 0.5954, 0.332], ["N", 0.9852, 0.794, 0.0529], ["N", 0.0003, 0.5027, 0.0433], ["Zr", 0.9371, 0.198, 0.3023], ["La", 0.4694, 0.0169, 0.2153], ["N", 0.8644, 0.2816, 0.1722], ["La", 0.6346, 0.7351, 0.2153], ["La", 0.4513, 0.2934, 0.2783], ["La", 0.8675, 0.8203, 0.7212], ["N", 0.4703, 0.645, 0.6052], ["O", 0.3498, 0.1704, 0.7919], ["La", 0.9831, 0.3288, 0.6536], ["O", 0.7886, 0.0608, 0.9793], ["La", 0.8564, 0.6405, 0.954], ["La", 0.1971, 0.1077, 0.1341], ["O", 0.7214, 0.3061, 0.9232], ["La", 0.6921, 0.4412, 0.7779], ["N", 0.0154, 0.2957, 0.4223], ["N", 0.6119, 0.7778, 0.4131], ["La", 0.6564, 0.9152, 0.9717], ["O", 0.0923, 0.1739, 0.6396], ["O", 0.2376, 0.6852, 0.7011], ["O", 0.0776, 0.0265, 0.9777], ["O", 0.8801, 0.4671, 0.8125], ["La", 0.4268, 0.2406, 0.9618], ["La", 0.1608, 0.142, 0.8248], ["O", 0.1529, 0.9775, 0.4865], ["O", 0.5292, 0.8589, 0.1119], ["N", 0.2934, 0.7172, 0.4499], ["O", 0.6826, 0.5432, 0.3859], ["O", 0.8363, 0.117, 0.4131], ["La", 0.2245, 0.8796, 0.3238], ["O", 0.4671, 0.8067, 0.8749], ["La", 0.6941, 0.2354, 0.5164], ["La", 0.4224, 0.3188, 0.6718], ["O", 0.5659, 0.1551, 0.6432], ["O", 0.0275, 0.93, 0.7171], ["O", 0.9977, 0.7055, 0.813], ["O", 0.7476, 0.9077, 0.1995], ["N", 0.0398, 0.0741, 0.2499], ["O", 0.6135, 0.5875, 0.8668], ["O", 0.4803, 0.4034, 0.8704], ["O", 0.6312, 0.3799, 0.1837], ["La", 0.7974, 0.4632, 0.2367], ["La", 0.342, 0.5799, 0.2771], ["O", 0.4761, 0.6425, 0.148], ["La", 0.9599, 0.0477, 0.5634], ["La", 0.2056, 0.4382, 0.0481], ["La", 0.5564, 0.492, 0.0489], ["N", 0.7628, 0.7864, 0.8803], ["La", 0.9287, 0.3445, 0.9638], ["O", 0.4174, 0.8992, 0.6079], ["O", 0.2336, 0.7266, 0.202], ["O", 0.552, 0.0893, 0.9126], ["La", 0.3966, 0.5948, 0.8218], ["O", 0.073, 0.3307, 0.8279], ["O", 0.3085, 0.473, 0.7069], ["La", 0.1046, 0.8451, 0.9055], ["O", 0.2315, 0.2445, 0.9983], ["O", 0.2977, 0.9405, 0.1352], ["N", 0.2463, 0.6059, 0.9448], ["Zr", 0.3001, 0.5818, 0.5646], ["N", 0.3153, 0.1394, 0.2998], ["La", 0.1833, 0.1728, 0.4421], ["N", 0.503, 0.1845, 0.1312], ["N", 0.8371, 0.1967, 0.652], ["La", 0.3636, 0.7767, 0.0496], ["O", 0.4034, 0.9125, 0.3755], ["O", 0.175, 0.495, 0.2388], ["La", 0.2078, 0.8627, 0.636], ["O", 0.2509, 0.9497, 0.8043], ["O", 0.8478, 0.8797, 0.5186], ["La", 0.1117, 0.5521, 0.785], ["O", 0.3408, 0.2303, 0.5294]]}, "structure_after_r2scan": {"lattice_angstrom": [[12.063, 0.264, 0.497], [0.264, 12.315, 0.278], [0.497, 0.278, 12.169]], "sites_fractional": [["O", 0.3955, 0.4329, 0.1856], ["La", 0.4551, 0.0564, 0.4709], ["La", 0.1113, 0.6494, 0.1032], ["Zr", 0.5366, 0.5163, 0.5293], ["La", 0.704, 0.2175, 0.1128], ["Zr", 0.4565, 0.7624, 0.4923], ["N", 0.5563, 0.3966, 0.6532], ["O", 0.7382, 0.6322, 0.656], ["La", 0.0598, 0.479, 0.3901], ["O", 0.107, 0.5074, 0.5726], ["La", 0.7789, 0.6726, 0.4742], ["La", 0.9232, 0.9546, 0.1057], ["La", 0.746, 0.9855, 0.3802], ["N", 0.3879, 0.4763, 0.4782], ["N", 0.5864, 0.108, 0.3379], ["La", 0.5875, 0.7342, 0.7572], ["O", 0.7183, 0.5977, 0.125], ["La", 0.4488, 0.0184, 0.7561], ["La", 0.794, 0.1583, 0.8172], ["O", 0.8447, 0.0191, 0.7025], ["O", 0.8965, 0.5684, 0.3583], ["N", 0.9775, 0.7842, 0.0389], ["N", 0.0911, 0.489, 0.9918], ["Zr", 0.9359, 0.2068, 0.3129], ["La", 0.467, 0.0328, 0.1913], ["N", 0.8688, 0.3058, 0.1917], ["La", 0.6271, 0.7452, 0.2187], ["La", 0.4578, 0.2869, 0.2886], ["La", 0.8651, 0.8205, 0.7035], ["N", 0.4424, 0.6404, 0.6272], ["O", 0.3484, 0.1844, 0.8067], ["La", 0.9954, 0.3251, 0.6388], ["O", 0.7955, 0.0692, 0.0043], ["La", 0.846, 0.6657, 0.9635], ["La", 0.1767, 0.0924, 0.1284], ["O", 0.6832, 0.3178, 0.9303], ["La", 0.7148, 0.454, 0.7715], ["N", 0.0317, 0.2905, 0.4127], ["N", 0.5904, 0.6744, 0.4162], ["La", 0.6566, 0.9382, 0.9531], ["O", 0.0907, 0.1587, 0.6319], ["O", 0.2061, 0.6803, 0.7058], ["O", 0.0842, 0.0099, 0.9729], ["O", 0.8827, 0.4921, 0.8631], ["La", 0.4974, 0.2533, 0.9129], ["La", 0.1559, 0.137, 0.8322], ["O", 0.1793, 0.9766, 0.4769], ["O", 0.5483, 0.8733, 0.1033], ["N", 0.2924, 0.7197, 0.4618], ["O", 0.6721, 0.4296, 0.4389], ["O", 0.8304, 0.1389, 0.437], ["La", 0.2469, 0.8709, 0.324], ["O", 0.496, 0.8669, 0.8716], ["La", 0.6803, 0.263, 0.544], ["La", 0.3842, 0.3109, 0.6422], ["O", 0.5275, 0.1454, 0.6096], ["O", 0.0438, 0.8937, 0.6756], ["O", 0.9784, 0.708, 0.8135], ["O", 0.7628, 0.8887, 0.2281], ["N", 0.0118, 0.0666, 0.2514], ["O", 0.562, 0.585, 0.8713], ["O", 0.3962, 0.4261, 0.9524], ["O", 0.6222, 0.3746, 0.1959], ["La", 0.7669, 0.4614, 0.266], ["La", 0.344, 0.5833, 0.2905], ["O", 0.4758, 0.6522, 0.1523], ["La", 0.9797, 0.0361, 0.5621], ["La", 0.2431, 0.3905, 0.077], ["La", 0.5478, 0.497, 0.0626], ["N", 0.7405, 0.7937, 0.8585], ["La", 0.9686, 0.3535, 0.9906], ["O", 0.4718, 0.888, 0.5984], ["O", 0.2443, 0.7298, 0.2085], ["O", 0.6043, 0.0934, 0.8449], ["La", 0.3606, 0.5764, 0.8292], ["O", 0.0039, 0.2675, 0.8215], ["O", 0.2729, 0.4636, 0.72], ["La", 0.1071, 0.8356, 0.8812], ["O", 0.1477, 0.245, 0.0126], ["O", 0.3065, 0.944, 0.1334], ["N", 0.2405, 0.7036, 0.9534], ["Zr", 0.2768, 0.58, 0.5766], ["N", 0.3068, 0.1441, 0.2656], ["La", 0.1937, 0.1687, 0.4273], ["N", 0.5141, 0.1939, 0.0903], ["N", 0.8071, 0.3, 0.6751], ["La", 0.3789, 0.7932, 0.0427], ["O", 0.4371, 0.8868, 0.3604], ["O", 0.1769, 0.5043, 0.2374], ["La", 0.2262, 0.858, 0.6278], ["O", 0.2575, 0.9685, 0.7717], ["O", 0.8165, 0.8506, 0.5077], ["La", 0.0771, 0.5492, 0.7924], ["O", 0.3567, 0.2303, 0.4779]]}, "run_times": ["r²SCAN and HSE06 on the channel's crystal in our DFT code (4 atoms): 11 s on 16 vCPUs (Intel Xeon).", "melt, quench and vibrations of the glass with PET-MAD, 6 runs (94 atoms): 855 to 1,667 s each on 4 vCPUs (AMD EPYC, Intel Xeon).", "r²SCAN relaxation of the glass in our DFT code, 6 runs (94 atoms): 215 to 1,135 s each on 16 vCPUs (AMD EPYC, Intel Xeon).", "levels of the glass in our DFT code, once with HSE06 and twice with dielectric-dependent PBE0, 6 runs (94 atoms): 375 to 855 s each on 16 vCPUs (AMD EPYC, Intel Xeon).", "melt and quench of the insulator on the channel with PET-MAD, 10 runs (272 atoms): 730 to 1,645 s each on 16 vCPUs (AMD EPYC, Intel Xeon).", "r²SCAN relaxation of the stack in our DFT code, 10 runs (362 atoms): 528 to 1,368 s each on 16 vCPUs (AMD EPYC)."]}